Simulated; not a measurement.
{"formula": "C8H6EuNO8", "space_group": "P-1", "property": "effective masses", "method": {"name": "r²SCAN+rVV10 without spin–orbit coupling or phonons, as the bare bands' conductivity masses, averaged over each edge's carriers at 300 K", "program": "The DFT code and BoltzTraP2 26.3.1", "known_error": "We have no test on magnets or on bands as narrow as its electrons' and holes', whose masses depend strongly on the functional, and whose real carriers often hop as small polarons."}, "notes": ["A carrier's mass is the harmonic mean over directions.", "The distance to the next band is the least at one k-point, among the states within 0.1 eV of the edge.", "A density-of-states mass is that of one band with both spins which would hold as many carriers.", "Spin–orbit coupling on its heavy atoms can change the masses markedly.", "The moments are held in their order, which a real crystal may have lost at 300 K. Another order, even of nearly the same energy, can halve or double a heavy mass.", "Values are capped at 50 mₑ. A heavier mass is only rough, and the interpolation's noise can make it far too light.", "Coordinates of k are in the reciprocal axes of the conventional cell.", "The remaining notes are on the crystal's structure and ground state.", "r²SCAN puts Eu's filled 4f levels too high, which narrows the gap of a compound of divalent Eu or closes it, and its volume can be 5% too small. It also binds trivalent Eu too weakly, by about 0.6 eV for each Eu atom beyond its usual error, in our test against measurement.", "Beside the open 4f shell of trivalent Ce, Eu or Yb, the gap in r²SCAN+rVV10 usually opens at the 4f levels, and was 4 to 8 times too narrow in our tests on five oxides.", "r²SCAN+rVV10 can choose the wrong magnetic order, or give one to a crystal that really has none."], "caution": "Some of these results are doubtful; see the notes after them.", "structure": {"cell": {"a": 8.365, "b": 8.031, "c": 8.739, "alpha": 107.49, "beta": 113.25, "gamma": 89.42}, "sites": [["N", "2i", 0.0919, 0.3637, 0.2843], ["H", "2i", 0.0729, 0.1777, 0.8806], ["H", "2i", 0.1059, 0.6178, 0.6286], ["H", "2i", 0.2828, 0.3459, 0.1882], ["H", "2i", 0.3315, 0.7947, 0.9279], ["H", "2i", 0.3792, 0.8031, 0.5426], ["H", "2i", 0.3658, 0.6012, 0.4648], ["Eu", "2i", 0.3425, 0.2358, 0.6173], ["C", "2i", 0.0265, 0.2196, -0.0161], ["C", "2i", 0.0504, 0.9192, 0.5068], ["C", "2i", 0.0774, 0.6665, 0.7434], ["C", "2i", 0.147, 0.8231, 0.0474], ["C", "2i", 0.1444, 0.3133, 0.1511], ["C", "2i", 0.1984, 0.7622, 0.909], ["C", "2i", 0.2744, 0.9374, 0.2242], ["C", "2i", 0.459, 0.4376, 0.0307], ["O", "2i", 0.0396, 0.229, 0.5699], ["O", "2i", 0.2128, 0.0438, 0.3184], ["O", "2i", 0.2133, 0.9499, 0.5938], ["O", "2i", 0.2118, 0.4359, 0.4468], ["O", "2i", 0.3578, 0.3064, 0.9135], ["O", "2i", 0.4348, 0.9231, 0.2665], ["O", "2i", 0.4328, 0.711, 0.4848], ["O", "2i", 0.5023, 0.4781, 0.1937]], "relaxed_in": "r²SCAN+rVV10", "starting_structure": "a measured one from the Crystallography Open Database"}, "values": {"electron_mass_mₑ": 15, "electron_masses_by_direction_mₑ": {"at 6° from [111]": 6.7, "at 12° from [10−1]": 22, "at 11° from [1−11]": "over 50"}, "electron_density_of_states_mass_mₑ": 7.2, "effective_density_of_conduction_states_at_300_K_per_cm3": 4.9e+20, "conduction_bottom_at": "zone-boundary point k = (0, 0.5, −0.5)", "distance_to_the_next_conduction_band_of_its_spin_eV": 0.0, "distance_to_the_conduction_bottom_of_the_other_spin_eV": 2.67, "hole_mass_mₑ": 6.9, "hole_masses_by_direction_mₑ": {"at 15° from [101]": 3.2, "at 11° from b": 10, "at 12° from [1−1−1]": 34}, "hole_density_of_states_mass_mₑ": 5.9, "effective_density_of_valence_states_at_300_K_per_cm3": 3.6e+20, "valence_top_at": "zone-boundary point k = (0.5, −0.5, 0)", "distance_to_the_next_valence_band_of_its_spin_eV": 0.01, "distance_to_the_valence_top_of_the_other_spin_eV": 0.16}, "ground_state": {"method": "r²SCAN+rVV10", "program": "dft", "energy_above_hull_meV_per_atom": 221, "magnetic_order": "ferromagnetic", "kind_of_order_is_decided_in_this_method": false}, "notes_on_the_results": {"notes": ["Electrons, whose edge lies at the zone-boundary point k = (0, 0.5, −0.5): 6.72 mₑ at 6° from [111], 22.4 at 12° from [10−1] and 91 at 11° from [1−11], with a harmonic mean of 14.7. Their density-of-states mass, that of one band with both spins which would hold as many carriers as all their valleys do, is 7.20 mₑ. At the edge's own wavevector, the next band of its spin lies 0.18 eV higher. Among the states within 0.1 eV of the edge, that vertical distance falls to zero. The other spin's edge lies about 2.67 eV higher.", "The valence band comes within 0.02 eV of its top at the zone-boundary point k = (0, 0.5, −0.5) too.", "The gap of these bands, 0.50 eV, is well under HSE06's, 2.81, so their edges may be other states than the real ones, or have other shapes.", "The remaining notes are on the crystal's structure and ground state.", "Its volume ends 5% smaller than in the measured structure from which it began.", "Its Eu has a moment of about 6 μB, which marks it as trivalent, or nearly so. The real trivalent ion has no moment in its ground state, since its orbital moment, which is left out here, cancels its spin. r²SCAN+rVV10 also puts its one empty majority-spin 4f level at or just above the Fermi level, which closes any real gap or makes it far too narrow.", "The magnetic order is undecided, since the lowest states are too close to rank with confidence."]}, "run_times": {"this_property": ["r²SCAN+rVV10 single point with band energies, 6 runs (48 atoms, 80 k-points, spin-polarised): from 71 s (bands at 1 k-point) to 3.0 min (bands at 320 k-points) on 16 vCPUs (AMD EPYC), summing to 13 min.", "BoltzTraP2, band interpolation and Boltzmann transport (48 atoms, 15 bands, 526 irreducible k-points): 7 s on 4 vCPUs (Intel Xeon).", "Together these used 3.4 vCPU-hours."]}}